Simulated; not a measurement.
{"formula": "Cs3Rb2NpS6", "space_group": "C2/m", "property": "Bader charges", "method": {"name": "r²SCAN+rVV10, with Bader's analysis of the density", "program": "our DFT code", "known_error": "In our tests on over 100 crystals, our DFT code's and VASP's mean charges of an element differed by 0.01 e in the median, and by about 0.3 e at most, in perchlorates, where our DFT code's match a calculation with all the electrons."}, "notes": ["A Bader charge is not an oxidation state: in a salt it's usually smaller, and in an alloy it also counts how the atoms share the space.", "Our own script averages the atoms' charges, and gives any maximum of the density on a bond between two like atoms of a non-metal or metalloid to those atoms.", "The values leave out spin–orbit coupling.", "The remaining notes are on the crystal's structure and ground state.", "With spin–orbit coupling a gap in r²SCAN+rVV10 is usually too narrow, so it needn't be nearer the real one than the gap without."], "caution": "The crystal's structure or ground state is in some doubt; see the notes after the results.", "structure": {"cell": {"a": 7.962, "b": 13.475, "c": 7.959, "beta": 108.64}, "sites": [["Cs", "2a", 0, 0, 0], ["Cs", "4g", 0, 0.3161, 0], ["Rb", "4h", 0, 0.1629, 0.5], ["Np", "2d", 0, 0.5, 0.5], ["S", "4i", 0.3121, 0, 0.7009], ["S", "8j", 0.1937, 0.3684, 0.6893]], "relaxed_in": "r²SCAN+rVV10", "starting_structure": "a calculated one from the Alexandria database"}, "values": {"mean_charges_e": {"Cs": 0.79, "Rb": 0.8, "Np": 2.03, "S": -1.0}, "mean_basin_volumes_Å3": {"Cs": 39.6, "Rb": 28.2, "Np": 16.8, "S": 35.0}}, "ground_state": {"method": "r²SCAN+rVV10", "program": "our DFT code", "energy_above_hull_meV_per_atom": 123, "magnetic_order": "none"}, "notes_on_the_results": {"notes": ["The remaining notes are on the crystal's structure and ground state.", "At its size, the gap in r²SCAN+rVV10 is typically 20 to 40% too narrow, by our tests, and can be under half the real one."]}, "run_times": {"this_property": ["Our DFT code, r²SCAN+rVV10 single point with Bader charges (12 atoms, 96 k-points): 24 s on 16 vCPUs (Intel Xeon)."]}}